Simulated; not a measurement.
{"formula": "La6N5", "space_group": "C2/m", "property": "band gap", "method": {"name": "HSE06, without phonons or spin–orbit coupling", "program": "dft", "known_error": "In our tests HSE06 left no gap in two magnets that are measured to have one of about 1 eV or more."}, "notes": ["The calculation keeps the crystal's symmetry, so it could miss a gap that needs orbitals or charges to order, or atoms to pair.", "The remaining notes are on the crystal's structure and ground state.", "r²SCAN can give a metal moments that are too large, or that the real one lacks, and can choose the wrong order."], "values": {"band_gap_eV": 0.0}, "structure": {"cell": {"a": 6.51, "b": 11.267, "c": 6.49, "beta": 109.92}, "sites": [["La", "4i", 0.2329, 0, 0.7638], ["La", "8j", 0.2407, 0.1757, 0.2462], ["N", "2a", 0, 0, 0], ["N", "4g", 0, 0.3244, 0], ["N", "4h", 0, 0.1637, 0.5]], "relaxed_in": "r²SCAN", "starting_structure": "a calculated one from the Alexandria database"}, "ground_state": {"method": "r²SCAN", "program": "dft", "energy_above_hull_meV_per_atom": 0, "band_gap_eV": 0.0, "magnetic_order": "ferromagnetic"}, "notes_on_the_results": {"notes": ["Neither spin has a gap at the Fermi level in HSE06."]}, "run_times": {"this_property": ["HSE06 single point with band energies (11 atoms, 80 k-points, bands at 6 k-points, spin-polarised): 6.8 min on 16 vCPUs (AMD EPYC)."]}}